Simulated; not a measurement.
{"formula": "BiSb", "space_group": "P2/m", "property": "orbital make-up of the electronic states", "method": {"name": "r²SCAN+rVV10, with Löwdin's projections of the states", "program": "our DFT code", "known_error": "In our tests on 61 crystals, our DFT code and VASP agreed within 0.05 eV on a centre and 1 point on a share nine times in ten, but another choice of orbitals often changes a share by 10 to 60% of itself, and typically moves a centre by 0.1 eV, or by 0.3 for an early metal's d and 0.7 for a metal's p."}, "notes": ["Our DFT code projects the states on free atoms' orbitals, made orthogonal by Löwdin's method, and our own script averages over energy, so counts and shares are approximate.", "A shell's centre is the mean energy of the middle 80% of its filled states, over all its element's atoms, and its marks are the means around their 10% and 90% points. Its count includes its share of the bonds, so a formally empty shell has one too.", "Energies are from the Fermi level, and states are counted down to −17 eV. A shell may have gaps between its marks, so its centre is a mean and needn't be a level. Weight in a distant band can pull a mark far out, and the centre too.", "Densities of states are of both spins, and are converged to about 5%, except beside narrow peaks and in dips. Those at the Fermi level are averaged over about 0.1 eV, so beside a steep edge they take in its tail.", "The rest of the states lies in shells that aren't named, such as most elements' outer s, or in no orbital, as between the atoms.", "These states are calculated without spin–orbit coupling, which would split Bi 6p and Sb 5p."], "caution": "The crystal's structure or ground state is in some doubt; see the notes after the results.", "structure": {"cell": {"a": 4.667, "b": 4.43, "c": 6.495, "beta": 94.9}, "sites": [["Bi", "2m", 0.0328, 0, 0.2367], ["Sb", "2n", 0.4676, 0.5, 0.2768]], "relaxed_in": "r²SCAN+rVV10", "starting_structure": "a calculated one from the Alexandria database"}, "values": {"filled_shells": {"Bi 6s": {"electrons_per_atom": 1.9, "centre_eV": -11.08, "lower_mark_eV": -12.7, "upper_mark_eV": -5.9}, "Bi 6p": {"electrons_per_atom": 3.0, "centre_eV": -3.03, "lower_mark_eV": -7.7, "upper_mark_eV": -1.1}, "Sb 5s": {"electrons_per_atom": 1.8, "centre_eV": -9.19, "lower_mark_eV": -11.9, "upper_mark_eV": -4.7}, "Sb 5p": {"electrons_per_atom": 3.2, "centre_eV": -2.86, "lower_mark_eV": -7.3, "upper_mark_eV": -1.1}}, "states_at_the_fermi_level_per_eV_per_atom": 0.078, "mean_states_per_eV_per_atom_in_ranges_from_the_fermi_level": {"−1.5 to 0 eV": 0.42, "−0.3 to 0 eV": 0.14, "0 to 0.3 eV": 0.05, "0 to 1.5 eV": 0.47}, "shares_at_the_fermi_level_percent": {"Bi 6p": 46, "Sb 5p": 36, "Bi 6s": 8, "Sb 5s": 7, "the rest": 3}, "states_at_the_fermi_level_per_eV_per_atom_of_its_element": {"Bi 6s": 0.012, "Bi 6p": 0.071, "Sb 5s": 0.012, "Sb 5p": 0.057}}, "ground_state": {"method": "r²SCAN+rVV10", "program": "our DFT code", "energy_above_hull_meV_per_atom": 14, "magnetic_order": "none"}, "notes_on_the_results": {"notes": ["Within 1.5 eV of the Fermi level the density of states, per eV and atom and averaged over about 0.1 eV, is highest (0.75) at +0.90 eV. Within 1.5 eV of the Fermi level it is lowest (0.034) at +0.05 eV.", "The remaining notes are on the crystal's structure and ground state.", "The crystal lies 14 meV per atom above another structure of this formula, one from the Materials Project in space group R3m."]}, "run_times": {"this_property": ["Our DFT code, r²SCAN+rVV10 single point with density of states (4 atoms, 384 k-points, 2,100-point k-mesh for the density of states): 14 s on 16 vCPUs (AMD EPYC)."]}}